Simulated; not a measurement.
{"formula": "Y4Cu3Bi8", "space_group": "P-4m2", "property": "relaxed structure and formation energy", "method": {"name": "r²SCAN+rVV10", "program": "our DFT code"}, "notes": ["A learned potential took the relaxation's first steps, and DFT finished it. No distortion of lower symmetry was looked for, except any that an order of spins or orbitals brings, so the crystal may be unstable against one.", "The values with spin–orbit coupling rest on a further run, with no atom moved. All the others leave it out. In our tests on six compounds, our DFT code and VASP differed by 0.01 eV per atom on average in the coupling's effect on the formation energy.", "The hull is built from a list of measured and predicted phases of these elements, in the same method. Most of those were relaxed by a learned potential and then loosely by DFT, which in a few left the potential's cell as it was.", "In our tests the cohesive energies of 22 transition metals missed by 0.4 eV per atom on average, and a compound carries its elements' errors in proportion.", "Without spin–orbit coupling, which lowers free atoms of Tl, Pb, Bi and Po, the cohesive energy is too high.", "The states at the Fermi level are averaged over about 0.1 eV.", "A label such as Y1 counts that element's sites, in the structure's order.", "The formation energy is relative to hcp Y (ferromagnetic in r²SCAN+rVV10, unlike the real metal; the moments lower that metal by about 40 meV per Y atom), fcc Cu and rhombohedral Bi.", "Our list of phases has no other structure of this formula, so none was compared."], "structure": {"cell": {"a": 4.476, "c": 19.148}, "sites": [["Y", "2g", 0, 0.5, 0.1209], ["Y", "2g", 0, 0.5, 0.6135], ["Cu", "1a", 0, 0, 0], ["Cu", "1b", 0.5, 0.5, 0], ["Cu", "1c", 0.5, 0.5, 0.5], ["Bi", "2e", 0, 0, 0.2521], ["Bi", "2f", 0.5, 0.5, 0.254], ["Bi", "2g", 0, 0.5, 0.4273], ["Bi", "2g", 0, 0.5, 0.918]], "relaxed_in": "r²SCAN+rVV10", "before_relaxation": {"source": "a calculated one, made by putting other elements into a structure from the Materials Project or the Crystallography Open Database and relaxing it with the learned potential PET-OMat", "space_group": "P-4m2", "cell": {"a": 4.554, "c": 19.073}, "sites": [["Y", "2g", 0, 0.5, 0.1179], ["Y", "2g", 0, 0.5, 0.6129], ["Cu", "1a", 0, 0, 0], ["Cu", "1b", 0.5, 0.5, 0], ["Cu", "1c", 0.5, 0.5, 0.5], ["Bi", "2e", 0, 0, 0.2524], ["Bi", "2f", 0.5, 0.5, 0.2535], ["Bi", "2g", 0, 0.5, 0.4252], ["Bi", "2g", 0, 0.5, 0.9146]]}}, "values": {"formation_energy_eV_per_atom": -0.54, "energy_above_hull_meV_per_atom": 68, "cohesive_energy_eV_per_atom": 3.88, "band_gap_eV": 0.0, "states_at_fermi_level_per_eV_per_atom": 0.31, "unenhanced_sommerfeld_coefficient_mJ_per_K2_per_mol_of_atoms": 0.72, "density_g_per_cm3": 9.6, "volume_Å3_per_atom": 25.58, "magnetic_order": "none", "formation_energy_with_spin_orbit_eV_per_atom": -0.524, "band_gap_with_spin_orbit_eV": 0.0, "states_at_fermi_level_with_spin_orbit_per_eV_per_atom": 0.31, "dimensions_of_bonding": 3, "is_polar": false, "nearest_neighbours_Å": {"Cu–Bi": 2.64, "Y–Cu": 3.12, "Bi–Bi": 3.17}, "neighbours": {"Y1": "4 Cu at 3.22 Å and 8 Bi (4 at 3.25, 2 at 3.36 and 2 at 3.39 Å) [1 more Bi at 3.88 Å]", "Y2": "2 Cu at 3.12 Å and 9 Bi at 3.26 to 3.57 Å", "Cu1 and Cu2": "4 Bi at 2.73 Å, 4 Cu at 3.17 Å and 4 Y at 3.22 Å", "Cu3": "4 Bi at 2.64 Å and 4 Y at 3.12 Å", "Bi1 and Bi2": "4 Bi at 3.17 Å and 4 Y at 3.36 to 3.41 Å", "Bi3": "2 Cu at 2.64 Å (116° apart) and 5 Y (4 at 3.26 and 1 at 3.57 Å)", "Bi4": "4 Cu at 2.73 Å and 4 Y at 3.25 Å [1 more Y at 3.88 Å]"}, "lowest_mixture_of_other_formulas": [{"formula": "YBi", "space_group": "Fm-3m", "share_of_atoms": 0.533, "formation_energy_eV_per_atom": -1.141, "structure_is_from": "the Materials Project"}, {"formula": "Bi", "share_of_atoms": 0.267}, {"formula": "Cu", "share_of_atoms": 0.2}], "energy_above_that_mixture_meV_per_atom": 68}, "notes_on_the_results": {"notes": ["No lower state came from starting with parallel spins."], "on_the_method": {"known_error": "On compounds with a large volume per atom in our tests, it missed measured formation enthalpies by 0.06 eV per atom and volumes by 1.7% on average. Its competing phases and elements may have used any of our builds. Put on one zero, their energies agreed within 0.13 meV per atom in nine of ten, but about one magnetic run in fifty ended in another state."}}, "run_times": {"relaxation_and_ground_state": ["The learned potential PET-MAD, first guess at the structure, which DFT may not use (15 atoms): 18 s on 4 vCPUs (Intel Xeon).", "Our DFT code, r²SCAN+rVV10 single point, 2 runs (15 atoms): 31 s (32 k-points, spin-polarised) and 43 s (98 k-points, light settings) on 4 vCPUs (Intel Xeon).", "Our DFT code, r²SCAN+rVV10 single point, 3 runs (15 atoms): from 20 s (98 k-points, spin-polarised, light settings) to 24 s (256 k-points) on 16 vCPUs (Intel Xeon), summing to 66 s.", "Our DFT code, r²SCAN+rVV10 relaxation, 2 runs (15 atoms): 20 s (98 k-points, 4 steps) and 31 s (256 k-points, 5 steps) on 16 vCPUs (Intel Xeon).", "Our DFT code, r²SCAN+rVV10 single point with band energies (15 atoms, 128 k-points, bands at 77 k-points): 40 s on 16 vCPUs (Intel Xeon).", "Our DFT code, r²SCAN+rVV10 single point with density of states (15 atoms, 50 k-points, 400-point k-mesh for the density of states): 12 s on 16 vCPUs (AMD EPYC).", "Our DFT code, r²SCAN+rVV10+SOC single point with density of states (15 atoms, 50 k-points, 400-point k-mesh for the density of states): 1.8 min on 16 vCPUs (Intel Xeon).", "Together these used 79 vCPU-minutes."]}}